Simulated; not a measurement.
{"formula": "Ca3Ti2O7", "space_group": "Cmc2_1", "property": "point defect", "of": {"defect": "Ti on Ca's site", "site": ["Ca", "8b", 0.1876, 0.2415, 0.0761]}, "method": {"name": "HSE06 supercell at one k-point, with the atoms held where r²SCAN left them after a search in PBEsol, and corrected for its size", "program": "VASP 6.6.1, with our DFT code for the band gap and the permittivities, and pydefect 0.10.1 for the correction", "known_error": "This sort of defect wasn't checked systematically, but donors' levels deeper than 0.1 eV were 0.3 eV from measured ones on average, and anion vacancies' 0.5 eV."}, "notes": ["Charges from +2 to 0 were calculated, in a supercell of 96 atoms whose images lie 10.9 Å apart. There, at one mean-value k-point, away from Γ, VASP relaxed nine defect structures with PBEsol, and then, with r²SCAN, the best at each charge that the defect held. A relaxation stops, often at its first step in the second functional, once it is predicted to gain under 4 meV more in the first or 8 meV in the second, and that gain is counted. One that runs out of steps may have up to 50 meV left. The size correction (after Kumagai and Oba) uses a static permittivity of 25 to 100 by axis. Of two sites it is on the one that is lowest at a charge of +2, by 1.36 eV in PBEsol. Its other charges were started only there, and on another site its levels may differ.", "Where Ti has a partly filled d or f shell, its levels are less sure, since its structures and spins are r²SCAN's, and a hybrid too can misplace such a shell.", "In such a compound of Ti, HSE06's gap may be too wide as well as too narrow, and the levels' depths err with it.", "The remaining notes are on the crystal's structure and ground state.", "The gap in r²SCAN is typically 20 to 30% too narrow, by our tests."], "caution": "Some of these results are doubtful; see the notes after them.", "structure": {"cell": {"a": 19.385, "b": 5.406, "c": 5.451}, "sites": [["Ca", "4a", 0, 0.2462, 0], ["Ca", "8b", 0.1876, 0.2415, 0.0761], ["Ti", "8b", 0.0996, 0.2499, 0.5438], ["O", "4a", 0, 0.3215, 0.5516], ["O", "8b", 0.0843, 0.0388, 0.2446], ["O", "8b", 0.1121, 0.4601, 0.824], ["O", "8b", 0.1976, 0.1861, 0.5164]], "relaxed_in": "r²SCAN", "starting_structure": "a calculated one from the Materials Project"}, "values": {"host_band_gap_eV": 4.06, "stable_charges": [2, 1, 0], "further_charges_may_be_stable": true, "transition_levels": [{"charges": "+2/+1", "above_valence_band_eV": 3.95, "below_conduction_band_eV": 0.11}, {"charges": "+1/0", "above_valence_band_eV": null, "below_conduction_band_eV": null}]}, "ground_state": {"method": "r²SCAN", "program": "our DFT code", "energy_above_hull_meV_per_atom": 11, "magnetic_order": "none"}, "notes_on_the_results": {"notes": ["VASP then ran HSE06 on two of the defect's structures and on the perfect cell, with the atoms held. Those are the states that were stable in r²SCAN or might become so, and the hybrid hasn't tested any other charge. The valence-band top is the perfect cell's highest level, moved by r²SCAN's step from its k-point to the true top, and the gap of 4.1 eV is HSE06's by our DFT code.", "As the Fermi level rises through the gap, the defect's charge goes from +2 to +1, then 0. (+2/+1) lies 3.95 eV above the valence-band top and 0.11 eV below the conduction-band bottom. (+1/0) isn't settled: at a charge of 0, a further electron may well be held like the one before it, but this method can't show by how much. It isn't known whether the defect can turn negative.", "Counting from the valence-band top, the study from r²SCAN's energies, in the same gap, has (+2/+1) at 3.81 eV; (+1/0) not settled. That study's energy at a charge of +1 isn't plain r²SCAN's, whose self-interaction tends to spread a carrier. The trapped electron's energy is taken from its orbital, as calculated in the same structure without that carrier.", "At a charge of +2, it has 6 O at 1.83 to 2.66 Å, where Ca had 6 O at 2.28 to 2.56 Å. At a charge of +1, with one unpaired electron and 89% of the atoms' spin on one Ti, it has 6 O at 1.95 to 2.71 Å, where Ca had 6 O at 2.28 to 2.56 Å.", "Places off the site weren't searched at a charge of +2, and so small an ion may lie lower at one. Only the nearest neighbours are listed, so longer bonds may be left out."]}, "run_times": {"this_property": ["Our DFT code, r²SCAN single point (24 atoms, 36 k-points): 16 s on 4 vCPUs (AMD EPYC).", "Our DFT code, HSE06 single point with band energies (24 atoms, 36 k-points, bands at 3 k-points): 1.9 min on 16 vCPUs (AMD EPYC).", "Our DFT code, r²SCAN single point with band energies (24 atoms, 72 k-points, bands at 4 k-points): 28 s on 4 vCPUs (AMD EPYC).", "Our DFT code, r²SCAN DFPT Γ-point phonons, permittivity and Born charges with their ground state (24 atoms, 75 k-points, further k-points of its own for the field's response): 2.0 min on 16 vCPUs (AMD EPYC).", "pydefect, finite-size charge corrections, 15 runs: 2 to 6 s each on 4 vCPUs, summing to 45 s.", "Its runs, timed or not, include those on the perfect crystal, and the semilocal search for the defect's structures."]}}